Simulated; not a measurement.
{"formula": "MnAl", "space_group": "P4/mmm", "property": "magnetic moments under pressure", "method": {"name": "r²SCAN, from cells of slightly less and more volume with the shape and atoms relaxed, at 0 K", "program": "dft", "known_error": "In our tests of r²SCAN on three strongly magnetic metals, the net moment's fall with pressure was within 12% of the measured one in two of them, but three times too small in YFe₂, and in 29 crystals whose d ln m/d ln V was 1 or more, another meta-GGA found no magnetic order in half, and typically differed by a factor of two in the rest."}, "notes": ["r²SCAN can give V, Cr or Mn moments that are too large, or that the real metal lacks, and may then make it far too soft. In one test, on ten metals in which a third or more of the atoms were of those elements and had at least 1 μB, three bulk moduli were 24 to 43% below the measured ones, and the rest within 18%.", "The remaining notes are on the crystal's structure and ground state.", "r²SCAN can give a metal moments that are too large, or that the real one lacks, and can choose the wrong order.", "r²SCAN's large moments on Mn made several metals' volumes over 5% too large in our tests."], "caution": "The crystal's structure or ground state is in some doubt; see the notes after the results.", "structure": {"cell": {"a": 2.784, "c": 3.583}, "sites": [["Mn", "1a", 0, 0, 0], ["Al", "1d", 0.5, 0.5, 0.5]], "relaxed_in": "r²SCAN", "starting_structure": "a calculated one from the Materials Project"}, "values": {"log_moment_slope_with_log_volume": 1.03, "hydrostatic_bulk_modulus_GPa": 95.1}, "ground_state": {"method": "r²SCAN", "program": "dft", "energy_above_hull_meV_per_atom": 0, "magnetic_order": "antiferromagnetic"}, "notes_on_the_results": {"notes": ["With 2% less and more volume (steps of 0.02 in ln V), and the shape and atoms relaxed, in the same magnetic order, the pressure changes by +1.97 and −1.83 GPa, which is a bulk modulus of 95.1 GPa. Each 1% of volume changes a by 0.24% and c by 0.52%.", "The integral of the spin density's size, which is 1.73 μB per atom, changes by −2.11% when squeezed and by +2.01% when stretched, so d ln m/d ln V is 1.03.", "The remaining notes are on the crystal's structure and ground state.", "The crystal's relaxation began in space group Pm-3m with 2 atoms in the primitive cell, and didn't keep that symmetry.", "Against the structure on which the magnetic orders were first compared, the lowest one's relaxation strains the crystal by up to 16.7%."]}, "run_times": {"this_property": ["r²SCAN relaxation in a fixed cell, 7 runs (4 atoms, 3,888 k-points, spin-polarised, 1 step): 6 to 19 s each on 16 vCPUs, summing to 78 s."]}}